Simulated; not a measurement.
{"fragment": "BBB", "formula": "B3", "face": "Al₃Ti(110)", "about": "Part of a survey of atoms and small clusters of C, B, Si and P, some with N or O, which a precursor or co-reactant might leave in the thermal atomic layer deposition of Al3Ti on itself. The slab was cut from the crystal at rev-vdW-DF2's lattice (a = 3.833, c = 8.610 Å), and is 8.1 Å thick, with its lowest 57% of atoms held and Al outermost. In rev-vdW-DF2 it had the lowest surface energy of 23 endings of 9 low-index faces that aren't polar, each in its smallest cell, at chemical potentials midway between those of the film's equilibria with its two neighbouring solids. In rev-vdW-DF2's tests of this slab with Cl, CO and an adatom, a finer k-mesh than the energies' moved an energy of adsorption by up to 0.03 eV (1.9%), a wider cell (where the site was the same) by 0.007 eV (0.5%), and more held layers by 0.07 eV (4.5%), where the percentages are of those energies' mean size.", "method": "Plane-wave PAW DFT. rev-vdW-DF2 made the structures and vibrations, from starts that learned potentials proposed, and r²SCAN+rVV10, optB88-vdW and RPBE are single points on those structures. optB88-vdW is close kin to rev-vdW-DF2, so their agreement shows little, and RPBE has no dispersion, so it binds large fragments too weakly. A star marks what is adsorbed. Each fragment is alone in its cell on a clean face, where a film that grows is crowded and rough. Energies are electronic, with no zero-point energy unless they say so. The slab is Al66Ti18, with its lowest 48 atoms held, in a cell of 1.40 nm² by 22.5 Å, with a dipole correction. Its k-mesh is 2×2 shifted for structures and 3×3 shifted for energies, which are extrapolated from a Gaussian smearing of 0.2 eV. Each energy had a search for lower electronic states. rev-vdW-DF2's also tested for a magnet, and the other methods have spin only where it found one. Free molecules and solids were relaxed in rev-vdW-DF2 too, in cells and meshes of their own, and each method has one cutoff for them and the slab. Atoms count as bonded within 1.22 times the sum of their covalent radii plus 0.1 Å, and hollows of different stacking aren't told apart. Wavenumbers are with the slab held still, so by the reduced mass the stretch of a bond to one of its atoms is too low, by up to about half where that atom is much the lighter.", "search": "The learned potential PET-MAD relaxed 112 starts, which were made by docking it at random sites. It then tried 64 changes to the lowest. Another learned potential relaxed 144 more starts. DFT relaxed 3 of the proposed structures.", "known_errors": ["Against 9 binding energies of H, O and small molecules on Ru, Rh and Ir, derived from measurements, the mean absolute error was 0.33 eV (29% of the mean size) in rev-vdW-DF2, 0.49 (43%) in r²SCAN+rVV10, 0.33 (29%) in optB88-vdW and 0.29 (25%) in RPBE. In rev-vdW-DF2, all of them were too strong. RPBE's error is mostly that of NH₃ and two alkanes, which it binds too weakly or not at all. In rev-vdW-DF2, 7 differences between them of over 0.2 eV (0.61 on average) were 25% off, and 100% had the right sign. So rev-vdW-DF2 missed our pass mark (0.2 eV and 25%, with differences under 50% off and 85% right in sign). Trends between faces are barely tested. No measured case had a halogen, a precursor or a large ligand, or was on Mo or a compound.", "No measured case had B, Si, P, a bare cluster or a C–C scission, and the error in an energy of formation grows with each atom.", "A random 75 early fragments were searched again, about three times as hard and from another seed. In rev-vdW-DF2 that found a state over 0.1 eV lower (3% of a mean formation energy) in 6 of them, by at most 0.8 eV. The larger ones among them had had about 50 to 65 starts on PET-MAD, where later ones have 112."], "first_starts_that_became_something_else_on_PET-MAD": {"cyclo[BBB]*": 31}, "formation_energy_eV": {"reaction": "3 BH3(g) → BBB* + 4.5 H2(g)", "rev-vdW-DF2": -1.94, "r²SCAN+rVV10": -1.78, "optB88-vdW": -1.67, "RPBE": -1.23, "range": "0.71 eV, 43% of their mean size (0.27 eV without RPBE)", "signs": "agree"}, "formation_energy_per_atom_eV": {"rev-vdW-DF2": -0.65, "r²SCAN+rVV10": -0.59, "optB88-vdW": -0.56, "RPBE": -0.41}, "in_rev-vdW-DF2": {"bonded": "B to 3 Al and 1 Ti (×2); B to 2 Al and 1 Ti", "bonds_to_the_slab_Å": {"B1–Al(s)": [2.09, 2.24, 2.27], "B1–Ti(s)": [2.38], "B2–Al(s)": [2.2, 2.48, 2.55], "B2–Ti(s)": [2.52], "B3–Al(s)": [2.07, 2.09], "B3–Ti(s)": [2.2]}, "own_bonds_Å": {"B1–B2": 1.67, "B2–B3": 1.63}, "bader_charge_e": -4.05, "bader_charges_e": {"B1": -1.63, "B2": -0.84, "B3": -1.57}, "work_function_eV": {"clean": 4.3, "with_it": 4.34}, "d_band_centre_of_the_bonded_atoms_when_clean_eV": 1.23, "largest_move_of_a_slab_atom_Å": 0.77, "wavenumbers_cm-1": "290 327 357 406 466 538 550 717 1043", "poses_and_their_eV_above_it_on_the_structures_mesh": [["B to 3 Al and 1 Ti (×2); B to 2 Al and 1 Ti", 0.0], ["B to 3 Al and 1 Ti (×2); B to 1 Al", 0.14]], "structure_Å": "B1 0.00 0.00 0.39; B2 -1.64 -0.26 0.48; B3 -3.07 -1.01 0.65; Ti(s) 1.84 0.04 -1.11; Al(s) -0.82 0.11 -1.53; Al(s) 0.63 -2.12 0.03; Al(s) 0.58 2.18 0.12; Ti(s) -3.49 0.09 -1.20; Al(s) -2.12 2.21 0.03; Al(s) -1.93 -2.72 0.43; Al(s) -4.76 -2.11 0.07"}, "notes_on_the_results": {"doubts": ["It moves an atom of the slab by 0.77 Å, so it doesn't simply lie on the face as that was cut."]}, "run_times": ["a search for a fragment's poses with the learned potential PET-MAD (87 atoms): 480 s on 16 vCPUs (Intel Xeon).", "relaxations with a learned potential, and not DFT (87 atoms): 16 s on one shared H100.", "rev-vdW-DF2 relaxation of a slab, 4 runs (84 to 87 atoms): 22 to 56 s each on 16 vCPUs (AMD EPYC).", "rev-vdW-DF2 single point on a slab, with a search for lower electronic states, 3 runs (84 to 87 atoms): 23 to 616 s each on 16 vCPUs (AMD EPYC, Intel Xeon).", "r²SCAN+rVV10 single point on a slab, with a search for lower electronic states, 2 runs (84 to 87 atoms): 109 to 110 s each on 16 vCPUs (AMD EPYC).", "optB88-vdW single point on a slab, with a search for lower electronic states, 2 runs (84 to 87 atoms): 43 to 91 s each on 16 vCPUs (AMD EPYC, Intel Xeon).", "RPBE single point on a slab, with a search for lower electronic states, 2 runs (84 to 87 atoms): 30 to 31 s each on 16 vCPUs (AMD EPYC).", "rev-vdW-DF2 force constants of an adsorbate by finite differences in the DFT code (87 atoms): 232 s on 16 vCPUs (AMD EPYC)."]}